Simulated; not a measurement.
{"formula": "Y12Co6Cu", "space_group": "Im-3", "property": "magnetic ground state among collinear orders", "method": {"name": "r²SCAN", "program": "dft", "known_error": "On metals of V to Ni other than oxides and halides in our tests, it told rightly whether a magnet has a net moment or is an antiferromagnet in 82 of 96, made strong magnets' net moments 14% too large on average, and gave moments to 13 of 22 that have no magnetic order. Its competing phases and elements may have used any of our builds. Put on one zero, their energies agreed within 0.13 meV per atom in nine of ten, but about one magnetic run in fifty ended in another state."}, "notes": ["The moments are spins alone, and a site's is that within a sphere whose radius is about 0.4 of its atom's shortest bond.", "The polarisation is averaged over about 0.1 eV.", "Moments that are too large can reverse the polarisation's sign, as they do in iron.", "r²SCAN puts the magnetic metals Cr, Fe and Co too low in energy beside many of their compounds, so one that has been made can seem unstable, most of all where that element is among its competing phases.", "In our tests r²SCAN made most magnetic metals' net moments too large, a few by over half. A weak moment can be several times too large, and even a large one may not be real."], "caution": "Some of these results are doubtful; see the notes after them.", "values": {"magnetic_order": "ferromagnetic", "kind_of_order_is_decided_in_this_method": true, "net_moment_μB_per_formula_unit": 2.55, "magnetisation_T": 0.066, "site_moments_μB": {"Y": -0.09, "Co": 0.91, "Cu": 0.18}, "spin_polarisation_at_fermi_level_percent": 1, "list_of_orders": [{"order": "parallel spins", "energy_meV_per_magnetic_atom": 0}, {"order": "spins opposed in 1/3 of the Co–Co pairs at 3.90 Å", "energy_meV_per_magnetic_atom": 7.0}, {"order": "spins opposed in 2/3 of the Co–Co pairs at 3.90 Å", "energy_meV_per_magnetic_atom": 12.3}, {"order": "spins opposed in all of the Co–Co pairs at 3.90 Å", "energy_meV_per_magnetic_atom": 13.6}]}, "structure": {"cell": {"a": 9.655}, "sites": [["Y", "24g", 0, 0.1925, 0.3003], ["Co", "12e", 0.1118, 0, 0.5], ["Cu", "2a", 0, 0, 0]], "relaxed_in": "r²SCAN", "starting_structure": "a calculated one from the Alexandria database"}, "ground_state": {"method": "r²SCAN", "program": "dft", "energy_above_hull_meV_per_atom": 63}, "notes_on_the_results": {"notes": ["By their coarse meshes of k-points, the list's energies can be several meV off.", "This is the lowest state found from seven collinear starts. The list's distances and energies, per Co, are from rougher runs with fewer k-points, on the structure relaxed from parallel spins. With the two compared states relaxed and with the full k-points, the best other state lies 5.5 meV per Co higher. The list leaves out the state without moments, which lies at +33."]}}